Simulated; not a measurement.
{"formula": "Ce2MnO2Te2", "space_group": "C2/m", "property": "relaxed structure and formation energy", "method": {"name": "r²SCAN", "program": "dft", "known_error": "On compounds other than oxides and halides in our tests, it missed measured formation enthalpies by 0.06 eV per atom and volumes by 1.6% on average. Its competing phases and elements may have used any of our builds. Put on one zero, their energies agreed within 0.13 meV per atom in nine of ten, but about one magnetic run in fifty ended in another state."}, "notes": ["A learned potential took the relaxation's first steps, and DFT finished it. No distortion of lower symmetry was looked for, except any that an order of spins or orbitals brings, so the crystal may be unstable against one.", "The values with spin–orbit coupling rest on a further run, with no atom moved and the spins started along c. All the others leave it out.", "The hull is built from a list of measured and predicted phases of these elements, in the same method. Most of those were relaxed by a learned potential and then loosely by DFT, which in a few left the potential's cell as it was.", "In our tests the cohesive energies of 22 transition metals missed by 0.4 eV per atom on average, and a compound carries its elements' errors in proportion.", "Our list of phases has no other structure of this formula, so none was compared.", "r²SCAN leaves the 4f electron of trivalent Ce at the Fermi level, which can make an insulator a metal. A partly filled 4f shell has several states in r²SCAN, and a calculation can end in one that is up to 0.1 eV per atom above the lowest.", "Its gap is called direct or indirect in the zone of the magnetic cell, which is twice as large as the crystal's primitive cell and folds its bands.", "Beside the open 4f shell of trivalent Ce, Eu or Yb, the gap in r²SCAN usually opens at the 4f levels, and was 4 to 8 times too narrow in our tests on five oxides.", "r²SCAN can choose the wrong magnetic order, or give one to a crystal that really has none.", "The moment on Ce is the spin alone, without the orbital moment, which opposes the spin and is usually larger."], "values": {"formation_energy_eV_per_atom": -2.425, "energy_above_hull_meV_per_atom": 44, "cohesive_energy_eV_per_atom": 5.48, "band_gap_eV": 0.67, "gap_is_direct": false, "least_direct_gap_eV": 0.71, "density_g_per_cm3": 6.62, "volume_Å3_per_atom": 22.29, "magnetic_order": "antiferromagnetic", "kind_of_order_is_decided_in_this_method": true, "net_moment_μB_per_formula_unit": 0.0, "formation_energy_with_spin_orbit_eV_per_atom": -2.418, "band_gap_with_spin_orbit_eV": 0.64, "dimensions_of_bonding": 3, "is_polar": false, "nearest_neighbours_Å": {"Mn–O": 2.07, "Ce–O": 2.35, "Mn–Te": 2.98}, "neighbours": {"Ce": "3 O (1 at 2.35 and 2 at 2.37 Å) and 5 Te (1 at 3.30, 2 at 3.42 and 2 at 3.52 Å) [CeO₃Te₅ square antiprism; 1 more Te at 4.16 Å]", "Mn": "2 O at 2.07 Å (180° apart) and 4 Te at 2.98 Å [MnO₂Te₄ octahedron, angles 86 to 94°]", "O": "1 Mn at 2.07 Å and 3 Ce (1 at 2.35 and 2 at 2.37 Å)", "Te": "2 Mn at 2.98 Å (86° apart) and 5 Ce (1 at 3.30, 2 at 3.42 and 2 at 3.52 Å)"}, "shortest_distances_of_other_pairs_Å": {"Ce–Mn": 3.59, "Ce–Ce": 3.68}, "lowest_mixture_of_other_formulas": [{"formula": "Ce2O2Te", "space_group": "I4/mmm", "share_of_atoms": 0.714, "formation_energy_eV_per_atom": -3.214, "structure_is_from": "the Materials Project"}, {"formula": "MnTe", "space_group": "P4/nmm", "share_of_atoms": 0.286, "formation_energy_eV_per_atom": -0.607, "structure_is_from": "our own calculations"}], "energy_above_that_mixture_meV_per_atom": 44}, "structure": {"cell": {"a": 11.856, "b": 4.071, "c": 7.671, "beta": 122.54}, "sites": [["Ce", "4i", 0.1944, 0, 0.7673], ["Mn", "2a", 0, 0, 0], ["O", "4i", 0.1961, 0, 0.0748], ["Te", "4i", 0.4366, 0, 0.6757]], "relaxed_in": "r²SCAN", "before_relaxation": {"source": "a calculated one from the Alexandria database", "space_group": "C2/m", "cell": {"a": 11.989, "b": 4.038, "c": 7.639, "beta": 122.63}, "sites": [["Ce", "4i", 0.1921, 0, 0.7632], ["Mn", "2a", 0, 0, 0], ["O", "4i", 0.2015, 0, 0.0798], ["Te", "4i", 0.435, 0, 0.6717]]}}, "notes_on_the_results": {"notes": ["Through its 3 O and 5 Te, Ce shares faces with 3 Ce and 1 Mn, edges with 6 Ce and 3 Mn, and corners with 4 Ce and 4 Mn. Through its 2 O and 4 Te, Mn shares faces with 2 Ce, edges with 6 Ce and 2 Mn, and corners with 8 Ce.", "The formation energy is relative to fcc Ce, antiferromagnetic δ-Mn (lower in r²SCAN than its usual form), O₂ molecules and trigonal Te.", "The MnTe in the mixture lies 49 meV per atom below its usual form, which is in space group P6_3/mmc (COD 1537607).", "The relaxed crystal is itself among the listed phases, one from Alexandria."]}, "run_times": {"relaxation_and_ground_state": ["The learned potential PET-OMat, first guess at the structure, which DFT may not use (7 atoms): 8 s on 4 vCPUs (Intel Xeon).", "r²SCAN single point, 10 runs (spin-polarised): from 1.9 min (7 atoms, 144 k-points, light settings) to 7.5 min (14 atoms, 60 k-points, light settings) on 4 vCPUs (Intel Xeon), summing to 32 min.", "r²SCAN single point, 5 runs (spin-polarised): from 37 s to 2.2 min (both of those: 14 atoms, 80 k-points, light settings) on 16 vCPUs (Intel Xeon), summing to 6.3 min.", "r²SCAN relaxation, with its SCF unconverged (7 atoms, 135 k-points, spin-polarised): 52 s on 16 vCPUs (Intel Xeon).", "r²SCAN relaxation (7 atoms, 135 k-points, spin-polarised, 8 steps): 5.2 min on 16 vCPUs (Intel Xeon).", "r²SCAN single point, 5 runs (14 atoms, spin-polarised): from 11 s (72 k-points, light settings) to 48 s (120 k-points) on 16 vCPUs, summing to 2.0 min.", "r²SCAN relaxation (14 atoms, 120 k-points, spin-polarised, 4 steps): 65 s on 16 vCPUs (Intel Xeon).", "r²SCAN single point with band energies, 3 runs (14 atoms, spin-polarised): from 33 s (120 k-points, bands at 68 k-points) to 99 s (120 k-points, bands at 238 k-points) on 16 vCPUs, summing to 2.8 min.", "r²SCAN+SOC single point with band energies (14 atoms, 48 k-points, bands at 13 k-points): 51 s on 16 vCPUs (AMD EPYC).", "Together these used 7.2 vCPU-hours."]}}